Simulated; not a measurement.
{"formula": "HfNiZn11", "space_group": "C2/m", "property": "optical response and colour of a metal", "method": {"name": "r²SCAN", "program": "dft", "known_error": "In our tests on 21 metals, its reflectance near 633 nm missed the measured one by 4 percentage points in the median, but by 19 to 28 in copper, TiN and AuAl₂, and in an earlier test by 38 in VN."}, "notes": ["The spectrum is that of independent particles, without local fields or spin–orbit coupling. The free electrons' damping isn't calculated, but taken as 0.1 eV. The transitions between bands are smeared by 0.1 eV, and their lifetimes, which would smooth peaks and dips, are left out.", "A reflectance is a flat surface's at normal incidence, and the colour is that of its mirror reflection in daylight. They and ε are means over polarisations. The film is free-standing and has that mean ε, and the sunlight is AM1.5G. The sphere is far smaller than the wavelength, and a value for a range is a mean over photon energy. The dip is the lowest clear local minimum from 390 to 750 nm, and its place is only rough.", "The lowest plasmon is taken as the first energy at which ε₁ rises through zero with an ε₂ under 2, or under 5 if that zero is sharp. The strongest peak of energy loss can lie far higher. Over 8 eV ε₁ often grazes zero, so the plasmon can be many eV wide, and another zero could have counted. Its energy hasn't been tested against measurement."], "structure": {"cell": {"a": 4.979, "b": 12.18, "c": 6.526, "beta": 112.21}, "sites": [["Hf", "2a", 0, 0, 0], ["Ni", "2c", 0, 0, 0.5], ["Zn", "2d", 0, 0.5, 0.5], ["Zn", "4e", 0.25, 0.25, 0], ["Zn", "8j", 0.1124, 0.3955, 0.2145], ["Zn", "8j", 0.1626, 0.1708, 0.3549]], "relaxed_in": "r²SCAN", "starting_structure": "a calculated one from the Alexandria database"}, "values": {"unscreened_plasma_energy_of_free_electrons_eV": 4.91, "least_unscreened_plasma_energy_over_polarisations_eV": 4.38, "polarisation_of_plasmon_and_onset": "in the direction in which the crystal conducts best", "lowest_plasmon_eV": 13.16, "interband_onset_eV": null, "reflectance_percent": {"450 nm": 55, "550 nm": 55, "633 nm": 55, "650 nm": 55}, "permittivity_at_633_nm": {"ε1": 0.59, "ε2": 21}, "dip_in_reflectance": {"wavelength_nm": 480, "reflectance_percent": 53}, "interband_ε2": {"0.5 eV": 83, "0.75 eV": 64, "1 eV": 43, "1.25 eV": 29, "1.5 eV": 20, "2 eV": 21, "3 eV": 23, "5 eV": 7.4}, "colour_CIELAB": {"L*": 79, "a*": 0, "b*": 0, "C*": 0}, "sunlight_absorbed_by_an_opaque_piece_percent": 37, "daylight_through_a_10_nm_film_percent": 21, "width_of_hyperbolic_range_eV": 0.0, "absorption_of_a_small_sphere_in_water_um2_per_um3": {"400 to 700 nm": 12, "700 to 1350 nm": 5.0}, "mean_interband_ε2_from_800_to_2500_nm": 46}, "ground_state": {"method": "r²SCAN", "program": "dft", "energy_above_hull_meV_per_atom": 13, "magnetic_order": "none"}, "notes_on_the_results": {"notes": ["The free electrons' plasma energy is 4.91 eV (5.8 at 3° from a, 4.4 nearly perpendicular to the ab plane and 4.4 along b). The plasmon is given for light polarised in the direction in which the crystal conducts best. With the transitions between bands, the lowest plasmon lies at 13.16 eV, where that polarisation's ε₁ rises through zero and ε₂, with the free electrons' part, is 0.89.", "For light polarised in the direction in which the crystal conducts best, the ε₂ of the transitions between bands is already over 1 at 0.3 eV, the lowest energy that is looked at, so no onset is given. A clear window, in which it stays under 1 just above the plasmon, is looked for only where the plasmon lies under 5 eV.", "At 633 nm, by axis, ε is −5.8 + 20i at 12° from a, 1.6 + 20i at 11° from c and 6.0 + 23i along b. Depending on the polarisation, the reflectance runs from 52 to 60%, a contrast of 8 points.", "The absorption of a small sphere of it in water has no strong, clear peak between 0.5 and 5 eV, but rises to 54 μm² per μm³ by 5 eV. The sphere's plasmon needs ε₁ near −3.5 and a small ε₂.", "From 1.62 eV to 2.93 eV, ε₁ is negative for one polarisation and positive for another. But to count as hyperbolic it has to be larger in size than ε₂ in both, and no such range is 0.05 eV wide. Within that stretch it comes nearest at 1.88 eV, where ε is −6.6 + 21i nearly perpendicular to the bc plane and 5.9 + 21i along b."]}, "run_times": {"this_property": ["r²SCAN single point with independent-particle optics (13 atoms, 375 k-points, 158 bands, k·p interpolation between the k-points): 80 s on 16 vCPUs (AMD EPYC)."]}}